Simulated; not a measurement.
{"formula": "SrNdAl3O7", "space_group": "Cmm2", "property": "relaxed structure and formation energy", "method": {"name": "r²SCAN", "program": "our DFT code", "known_error": "On compounds of trivalent lanthanides with 4f in the core in our tests, it missed measured volumes by 1.5% and five formation enthalpies by 0.1 eV per atom on average. Its competing phases and elements may have used any of our builds. Put on one zero, their energies agreed within 0.13 meV per atom in nine of ten, but about one magnetic run in fifty ended in another state."}, "notes": ["A learned potential took the relaxation's first steps, and DFT finished it. No distortion of lower symmetry was looked for, except any that an order of spins or orbitals brings, so the crystal may be unstable against one.", "The hull is built from a list of measured and predicted phases of these elements, in the same method. Most of those were relaxed by a learned potential and then loosely by DFT, which in a few left the potential's cell as it was.", "A label such as Al1 counts that element's sites, in the structure's order.", "The formation energy is relative to fcc Sr (ferromagnetic in r²SCAN, unlike the real metal; the moments lower that metal by about 8 meV per Sr atom), double hcp Nd, fcc Al and O₂ molecules.", "Our list of phases has no other structure of this formula, so none was compared.", "The relaxed crystal is itself among the listed phases, one from the Materials Project.", "Nd is calculated as trivalent, with its 4f electrons held in the core, so their moment and levels are left out. Its PAW file is pslibrary's, regenerated with an added f projector that was set by agreement with VASP.", "Holding 4f in the core leaves false steps in formation energy from one lanthanide to the next. In our tests against measurement, and relative to La₂O₃, the sesquioxides in plain r²SCAN are bound too weakly by 0.4 eV for each Pr, 0.25 for Nd and 0.1 for Sm, and too strongly by up to 0.1 for Tb to Er and 0.2 for Tm. Gd's and Lu's, with 4f in the valence, are 0.15 and 0.2 too weak on that scale. The steps are smaller in alloys. The energy above the hull mostly cancels these steps. A frozen 4f shell overstates the lanthanides' contraction. In our r²SCAN tests against measured cells, insulators' volumes were typically 2% too large with Pr or Nd and 1 to 2% too small with Dy to Tm, against 0.5% too large with Y, La or Lu.", "The gap in r²SCAN is usually too narrow, but the 4f levels that are left out, above all Pr's and Tb's, can really lie inside a wide gap, and make the real one narrower still."], "values": {"formation_energy_eV_per_atom": -3.423, "energy_above_hull_meV_per_atom": 6, "band_gap_eV": 4.97, "gap_is_direct": false, "least_direct_gap_eV": 5.21, "density_g_per_cm3": 4.41, "volume_Å3_per_atom": 13.33, "magnetic_order_without_4f_moments": "none", "dimensions_of_bonding": 3, "is_polar": true, "nearest_neighbours_Å": {"Al–O": 1.73, "Nd–O": 2.35, "Sr–O": 2.54}, "neighbours": {"Sr": "8 O at 2.54 to 2.93 Å", "Nd": "8 O (6 at 2.35 to 2.52 and 2 at 2.88 Å)", "Al1, Al2 and Al3": "4 O at 1.73 to 1.78 Å [AlO₄ tetrahedron, angles 100 to 118°]", "O1": "2 Al at 1.73 Å (137° apart) and 2 Sr at 2.54 Å", "O2": "2 Al at 1.76 Å (127° apart) and 2 Nd at 2.45 Å", "O3": "1 Al at 1.73 Å, 1 Nd at 2.35 Å and 2 Sr at 2.66 Å", "O4": "1 Al at 1.74 Å, 2 Nd at 2.52 Å and 1 Sr at 2.57 Å", "O5": "2 Al at 1.76 Å (119° apart), 1 Sr at 2.56 Å and 1 Nd at 2.88 Å", "O6": "2 Al at 1.77 and 1.78 Å (117° apart), 1 Nd at 2.46 Å and 1 Sr at 2.93 Å"}, "shortest_distances_of_other_pairs_Å": {"Al–Al": 3.02, "Nd–Al": 3.17, "Sr–Al": 3.21, "Sr–Sr": 3.57, "Nd–Nd": 3.6}, "lowest_mixture_of_other_formulas": [{"formula": "SrAl2O4", "space_group": "P2_1", "share_of_atoms": 0.583, "formation_energy_eV_per_atom": -3.323, "structure_is_from": "the Materials Project"}, {"formula": "NdAlO3", "space_group": "R-3c", "share_of_atoms": 0.417, "formation_energy_eV_per_atom": -3.577, "structure_is_from": "the Materials Project"}], "energy_above_that_mixture_meV_per_atom": 6}, "structure": {"cell": {"a": 11.104, "b": 11.108, "c": 5.187}, "sites": [["Sr", "4e", 0, 0.1607, 0], ["Nd", "4d", 0.3381, 0, 0.0206], ["Al", "4c", 0.25, 0.25, 0.5074], ["Al", "4d", 0.1451, 0, 0.4706], ["Al", "4e", 0, 0.3581, 0.5488], ["O", "2a", 0, 0, 0.3487], ["O", "2b", 0, 0.5, 0.699], ["O", "4d", 0.1525, 0, 0.8028], ["O", "4e", 0, 0.369, 0.2144], ["O", "8f", 0.1262, 0.2922, 0.6973], ["O", "8f", 0.2158, 0.1234, 0.3138]], "relaxed_in": "r²SCAN", "before_relaxation": {"source": "a calculated one from the Materials Project", "space_group": "Cmm2", "cell": {"a": 11.175, "b": 11.222, "c": 5.241}, "sites": [["Sr", "4e", 0, 0.1617, 0], ["Nd", "4d", 0.3376, 0, 0.0232], ["Al", "4c", 0.25, 0.25, 0.5081], ["Al", "4d", 0.145, 0, 0.4713], ["Al", "4e", 0, 0.3591, 0.5502], ["O", "2a", 0, 0, 0.346], ["O", "2b", 0, 0.5, 0.7052], ["O", "4d", 0.153, 0, 0.8031], ["O", "4e", 0, 0.3701, 0.2164], ["O", "8f", 0.1262, 0.2926, 0.6985], ["O", "8f", 0.2163, 0.1234, 0.3144]]}}, "notes_on_the_results": {"notes": ["Through its 8 O, Sr shares a face with 1 Sr, edges with 4 Nd and 3 Al, and corners with 7 Al. Through its 8 O, Nd shares a face with 1 Nd, edges with 4 Sr and 3 Al, and corners with 7 Al. Through its 4 O, Al1 shares corners with 4 Sr, 4 Nd and 4 Al (Al–O–Al 117 to 119°). Through its 4 O, Al2 shares edges with 2 Sr and 1 Nd, and corners with 2 Sr, 1 Nd and 3 Al (Al–O–Al 117 to 137°). Through its 4 O, Al3 shares edges with 1 Sr and 2 Nd, and corners with 1 Sr, 2 Nd and 3 Al (Al–O–Al 119 to 127°).", "No moments survive from a start with parallel spins.", "The band gap is indirect, from the zone-boundary point k = (0, 1, 0.5) to Γ. The least direct gap lies at Γ. Here k is in the reciprocal axes of the conventional cell."]}, "run_times": {"relaxation_and_ground_state": ["The learned potential PET-OMat, first guess at the structure, which DFT may not use (24 atoms): 8 s on 4 vCPUs (Intel Xeon).", "Our DFT code, r²SCAN single point (24 atoms, 24 k-points, spin-polarised): 40 s on 4 vCPUs (Intel Xeon).", "Our DFT code, r²SCAN single point (24 atoms, 128 k-points): 6 s on 16 vCPUs (AMD EPYC).", "Our DFT code, r²SCAN relaxation (24 atoms, 24 k-points, 5 steps): 43 s on 4 vCPUs (Intel Xeon).", "Our DFT code, r²SCAN single point with band energies (24 atoms, 24 k-points, bands at 58 k-points): 18 s on 16 vCPUs (Intel Xeon).", "Our DFT code, r²SCAN single point with band energies, 2 runs (24 atoms, 24 k-points): 21 s (bands at 16 k-points) and 29 s (bands at 8 k-points) on 4 vCPUs (Intel Xeon).", "Together these used 16 vCPU-minutes."]}}